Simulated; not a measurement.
{"formula": "Ag5Au3", "space_group": "I-4m2", "property": "Mössbauer parameters", "of": {"nucleus": "197Au"}, "method": {"name": "r²SCAN", "program": "dft", "known_error": "Those of linear gold(I) were 11 to 38% too small, and those of square-planar gold(III) up to 1.9 mm/s off, most of all where the measured one is near zero."}, "notes": ["Spin–orbit coupling is left out, which can move the gradients at and beside Au. In our tests it moved some heavy elements' by next to nothing, and Bi's in Bi₂Se₃ by over half."], "caution": "Some of these results are doubtful; see the notes after them.", "values": {"sites": {"Au1": {"isomer_shift_mm_per_s": null, "quadrupole_splitting_mm_per_s": -0.26, "Vzz_1e21_V_per_m2": -2.46, "asymmetry": 0, "Vzz_axis": "along c"}, "Au2": {"isomer_shift_mm_per_s": null, "quadrupole_splitting_mm_per_s": 0.27, "Vzz_1e21_V_per_m2": 2.53, "asymmetry": 0.01, "Vzz_axis": "at right angles to c"}}}, "structure": {"cell": {"a": 4.103, "c": 16.51}, "sites": [["Ag", "2a", 0, 0, 0], ["Ag", "4e", 0, 0, 0.2503], ["Ag", "4f", 0, 0.5, 0.125], ["Au", "2b", 0, 0, 0.5], ["Au", "4f", 0, 0.5, 0.6258]], "relaxed_in": "r²SCAN", "starting_structure": "a calculated one from the Alexandria database"}, "ground_state": {"method": "r²SCAN", "program": "dft", "energy_above_hull_meV_per_atom": 2, "magnetic_order": "none"}, "notes_on_the_results": {"notes": ["The parameters are for atoms at rest. Velocities are for the γ ray of 77.3 keV. The splitting has the sign of eQVzz, for the ground level's tabulated quadrupole moment Q of +547 mb (Stone, IAEA, INDC(NDS)-0833, 2021). A site's number counts its element's sites in the structure's order.", "At Au1 the isomer shift comes out as +0.77 mm/s.", "At Au1, a coarser mesh of k-points changes the quadrupole splitting by 0.02 mm/s.", "At Au2 the isomer shift comes out as +1.06 mm/s.", "By Löwdin's projections in the DFT code, Au1's d orbitals hold 9.80 electrons, and dxy + dx²−y² − (dxz + dyz)/2 − dz² is +0.01, with z along the axis of Vzz; Au2's d orbitals hold 9.81 electrons, and dxy + dx²−y² − (dxz + dyz)/2 − dz² is 0.00, with z along the axis of Vzz. These counts move charge from anions to cations, so they compare only between sites with like neighbours, and to about 0.03 electron. A positive imbalance makes Vzz more positive, but uneven p orbitals, which aren't counted, often outweigh it.", "The isomer shift is against a source in Pt, from the density at the nucleus by a straight line that is fitted to the measured shifts of 12 sites. It misses those by nearly a fifth of their range, so the shift isn't given as a value."]}, "run_times": {"this_property": ["r²SCAN single point with electric field gradients (8 atoms, 3,087 k-points): 2.7 min on 4 vCPUs (Intel Xeon).", "r²SCAN single point with electric field gradients on a coarser k-mesh as a check (8 atoms, 1,600 k-points): 49 s on 4 vCPUs (Intel Xeon).", "r²SCAN single point (8 atoms, 675 k-points): 46 s on 4 vCPUs (AMD EPYC).", "Together these used 17 vCPU-minutes."]}}